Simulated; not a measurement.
{"formula": "SrCo3As2", "space_group": "P-1", "property": "orbital make-up of the electronic states", "method": {"name": "r²SCAN, with Löwdin's projections of the states", "program": "our DFT code", "known_error": "In our tests on 61 crystals, our DFT code and VASP agreed within 0.05 eV on a centre and 1 point on a share nine times in ten, but another choice of orbitals often changes a share by 10 to 60% of itself, and typically moves a centre by 0.1 eV, or by 0.3 for an early metal's d and 0.7 for a metal's p."}, "notes": ["Our DFT code projects the states on free atoms' orbitals, made orthogonal by Löwdin's method, and our own script averages over energy, so counts and shares are approximate.", "A shell's centre is the mean energy of the middle 80% of its filled states, over all its element's atoms, and its marks are the means around their 10% and 90% points. Its count includes its share of the bonds, so a formally empty shell has one too.", "Energies are from the Fermi level, and states are counted down to −12 eV, or −17 for As 4s and As 4p. A shell may have gaps between its marks, so its centre is a mean and needn't be a level. Weight in a distant band can pull a mark far out, and the centre too.", "Densities of states are of both spins, and are converged to about 5%, except beside narrow peaks and in dips. Those at the Fermi level are averaged over about 0.1 eV, so beside a steep edge they take in its tail.", "The rest of the states lies in shells that aren't named, such as most elements' outer s, or in no orbital, as between the atoms. Most metals' empty p shells aren't projected on, so their neighbours' counts and shares take in part of that weight.", "The empty d shell of Sr is projected on for the shares, and not for the counts.", "The d shell of Sr is wide enough to take in part of the neighbours' states, so its weight at the Fermi level can be too high.", "The remaining notes are on the crystal's structure and ground state.", "r²SCAN puts the magnetic metals Cr, Fe and Co too low in energy beside many of their compounds, so one that has been made can seem unstable, most of all where that element is among its competing phases.", "r²SCAN can give a metal moments that are too large, or that the real one lacks, and can choose the wrong order."], "caution": "The crystal's structure or ground state is in some doubt; see the notes after the results.", "values": {"filled_shells": {"Co 3d": {"electrons_per_atom": 7.8, "centre_eV": -2.48, "lower_mark_eV": -4.6, "upper_mark_eV": -0.7}, "As 4s": {"electrons_per_atom": 1.7, "centre_eV": -11.75, "lower_mark_eV": -12.6, "upper_mark_eV": -7.2}, "As 4p": {"electrons_per_atom": 4.2, "centre_eV": -3.88, "lower_mark_eV": -6.0, "upper_mark_eV": -1.1}}, "states_at_the_fermi_level_per_eV_per_atom": 0.43, "mean_states_per_eV_per_atom_in_ranges_from_the_fermi_level": {"−1.5 to 0 eV": 0.9, "−0.3 to 0 eV": 0.55, "0 to 0.3 eV": 0.45, "0 to 1.5 eV": 0.7}, "shares_at_the_fermi_level_percent": {"Co 3d": 69, "As 4p": 18, "Sr 4d": 6, "As 4s": 1, "the rest": 6}, "states_at_the_fermi_level_per_eV_per_atom_of_its_element": {"Sr 4d": 0.15, "Co 3d": 0.6, "As 4s": 0.018, "As 4p": 0.23}}, "structure": {"cell": {"a": 7.833, "b": 7.877, "c": 8.449, "alpha": 103.02, "beta": 116.87, "gamma": 104.93}, "sites": [["Sr", "2i", 0.2227, 0.0406, 0.4384], ["Sr", "2i", 0.2336, 0.545, 0.4517], ["Co", "2i", 0.074, 0.3917, 0.9715], ["Co", "2i", 0.0944, 0.8821, 0.9732], ["Co", "2i", 0.3097, 0.6865, 0.9078], ["Co", "2i", 0.3186, 0.1726, 0.9002], ["Co", "2i", 0.4535, 0.5247, 0.1257], ["Co", "2i", 0.4663, 0.0274, 0.1276], ["As", "2i", 0.1595, 0.8416, 0.7101], ["As", "2i", 0.1785, 0.3535, 0.7349], ["As", "2i", 0.2803, 0.2376, 0.171], ["As", "2i", 0.3047, 0.7538, 0.1956]], "relaxed_in": "r²SCAN", "starting_structure": "a calculated one from the Alexandria database"}, "ground_state": {"method": "r²SCAN", "program": "our DFT code", "energy_above_hull_meV_per_atom": 95, "magnetic_order": "antiferromagnetic"}, "notes_on_the_results": {"notes": ["Within 1.5 eV of the Fermi level the density of states, per eV and atom and averaged over about 0.1 eV, is highest (1.11) at the lower end of that range. Within 1.5 eV of the Fermi level it is lowest (0.41) at +0.05 eV.", "The remaining notes are on the crystal's structure and ground state.", "The crystal's relaxation began in space group C2/m with 12 atoms in the primitive cell, and didn't keep that symmetry.", "Against the structure on which the magnetic orders were first compared, the lowest one's relaxation strains the crystal by up to 1.5% and shifts atoms by up to 0.18 Å."]}, "run_times": {"this_property": ["Our DFT code, r²SCAN single point with density of states, 2 runs (48 atoms, 80 k-points, 392-point k-mesh for the density of states, spin-polarised): 36 to 73 min each on 16 vCPUs.", "Of these, the runs added for the analysis of the shells (methods run: r²SCAN) used 19 vCPU-hours.", "Of these, the runs added for the analysis of the Fermi level (methods run: r²SCAN) used 9.5 vCPU-hours.", "A calculation may also rest on runs that weren't added for it."]}}